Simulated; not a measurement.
{"material": "amorphous SiO₂/largely crystalline HfO₂ with an oxide layer of 50% V and 50% Y, at 3.6×10¹⁴ cations/cm²", "family": "thinner and thicker dipole layers between amorphous silica and largely crystalline hafnia", "design": {"dopant": "V", "codopant": "Y", "share": 50, "cations": 4}, "added_cations_1e14_per_cm2": {"V": 1.81, "Y": 1.81}, "method": "Learned potentials made this structure. NEP89 quenched the two films, and PET-MAD relaxed them, and then, with every mass set to 25 u, melted the middle of the stack at 5000 K, held it at 3200 K for 4.5 ps, cooled it to 1400 K in 9 ps and then to 100 K, and relaxed it. r²SCAN at 500 eV (PAW, Γ point, dipole correction) then relaxed it for up to 12 steps, towards 0.12 eV/Å. Atoms tagged 0 stayed where the potentials put them, and those tagged 2 moved as one body. The undoped stacks' and crystalline oxides' values were calculated beforehand in the DFT code, with the same PAW files. A threshold shift is the vacuum step of a blank, which is the same stack with a layer of HfO₂, less this stack's. The blank's layer has as many cations as this one. What HSE06 adds to the blank is taken from a blank with eight. No cell was tested for whether bonds still join the silica to the hafnia.", "check_against_measurements": "At this dose the method failed its check. With La, Al and Y, mean shifts from the blank were 0.165 V off, where predicting no shift gives 0.166, though the three came out in the measured order. From the stack with no layer, which wasn't the check's zero, they were 0.05 V off. The measured values were interpolated or scaled from other doses, and the other elements and quantities are unchecked at this one. No measured shift was compared for V. Measured with Y alone, in other stacks: −0.14 V for 0.1 nm of its oxide, and −0.22 V for 0.7 nm (Zheng et al., IEEE Transactions on Electron Devices, 2022).", "limits": "There is no silicon channel, gate metal or fixed charge, and the layer was put at the interface by hand. The potentials have no explicit long-range electrostatics. PET-MAD's energies favour large dipoles more than r²SCAN's do, so it probably exaggerates differences between layers. The slab's free faces can set its gap. The melt's height is fixed by an assumed volume for each oxide, which the added thickness mostly repeats.", "note": "This is one small glass. Its step scatters from glass to glass by 0.6 to 1.2 V, depending on the layer, so only the mean of many is a prediction. A state's shares are as the DFT code divides it among the atoms, and another division would give other shares.", "zero_of_the_shifts": "The blank only adds HfO₂ to HfO₂, which should shift nothing, yet its vacuum step lies 0.21 ± 0.05 V from that of the stack with no layer, for an unknown cause. So the zero of these shifts is unsure by about that much, and those from the blank were mostly more negative than the measured ones. This layer's mean shift is negative from the blank and positive from the stack with no layer, so the calculation doesn't show which way it moves a threshold.", "threshold_shift_of_all_cells_V": {"mean": -0.202, "standard_error": 0.075, "cells": 128, "mean_from_the_stack_with_no_layer": 0.011}, "r2SCAN": {"vacuum_step_hafnia_less_silica_eV": -1.016, "slab_gap_eV": 2.032, "highest_filled_state_shares": {"Si": 0.0, "O": 0.94, "Hf": 0.06, "Y": 0.0, "V": 0.0}, "lowest_empty_state_shares": {"Si": 0.0, "O": 0.22, "Hf": 0.03, "Y": 0.0, "V": 0.75}, "threshold_shift_V": -0.244, "largest_force_left_eV_per_angstrom": 0.066, "dopants": {"V": {"effective_coordination_number": 4.78, "oxygen_bond_angstrom": 1.788, "share_of_its_oxygens_on_Si": 0.0, "share_of_its_oxygens_on_Hf": 0.9}, "Y": {"effective_coordination_number": 5.53, "oxygen_bond_angstrom": 2.264, "share_of_its_oxygens_on_Si": 0.44, "share_of_its_oxygens_on_Hf": 0.56}}, "Si_O_Si_bridges": 46, "oxygens_on_one_Si": 4, "O_O_bonds": 0}, "structure_from_the_learned_potentials": {"cell_angstrom": [10.5, 10.5, 28.0], "elements": "Si O Si O O O O O O Si O O O O Si Si O Si O Si O O O O Si O Si Si O O Si O O Si Si Si O O O Si O Si O O O Si Si Si Si O O O O O O O O O O O Si Si O O Si O O Si O O O O O O O Hf Hf O O Hf O O O Hf O O Hf O Hf O O Hf O Hf O O Hf Hf O O Hf O O Hf O O O O Hf Hf Hf O O O O O Hf O Hf O O O O O O O O Hf Hf O O O Hf Hf Hf O O O O O O Hf Hf O Y V O O O O V O O Y O O", "tags": "000101000011010100011110011110011111011001010010000110010001110111100011112121111121212121212111112212112121222211122122222112111221221212221222111111111111", "positions_angstrom": [[9.522, 5.212, 6.526], [1.116, 10.161, 7.736], [8.882, 2.516, 6.519], [0.209, 0.369, 12.694], [2.77, 6.05, 5.693], [8.326, 3.207, 12.462], [8.828, 3.955, 5.742], [6.67, 3.954, 9.092], [2.35, 8.626, 5.811], [1.227, 9.735, 6.147], [10.287, 8.309, 13.181], [8.867, 5.895, 12.606], [7.623, 1.512, 6.252], [4.117, 8.348, 10.121], [9.323, 7.994, 6.466], [3.416, 4.463, 9.286], [2.025, 3.406, 5.431], [4.542, 7.228, 8.976], [2.175, 1.933, 7.482], [1.292, 0.897, 11.593], [8.582, 1.4, 10.522], [1.988, 2.287, 12.003], [2.849, 4.658, 12.944], [5.944, 7.46, 8.158], [6.15, 8.318, 6.778], [3.012, 0.096, 9.185], [9.209, 7.473, 12.285], [10.375, 8.236, 9.509], [0.878, 1.248, 10.005], [8.635, 5.38, 7.893], [1.447, 2.0, 6.024], [7.185, 9.665, 10.556], [6.214, 2.259, 11.044], [6.899, 9.622, 12.16], [9.242, 4.46, 11.885], [1.877, 3.922, 11.899], [1.71, 0.561, 5.304], [4.243, 3.101, 9.55], [5.457, 9.274, 12.71], [3.375, 7.465, 6.262], [9.518, 6.581, 5.683], [7.64, 1.906, 11.762], [7.717, 8.217, 6.358], [4.389, 5.746, 9.581], [3.365, 7.484, 7.887], [2.111, 4.739, 6.407], [10.428, 9.777, 13.994], [8.258, 4.146, 8.869], [6.875, 0.624, 7.418], [3.033, 4.495, 7.703], [9.944, 7.774, 7.972], [8.474, 3.638, 19.099], [0.304, 4.235, 12.159], [5.924, 9.937, 6.87], [8.842, 2.826, 8.117], [9.804, 9.688, 9.913], [4.935, 7.755, 5.806], [0.576, 4.932, 6.906], [10.242, 9.147, 5.777], [1.483, 8.34, 9.78], [8.408, 10.45, 9.827], [5.783, 2.673, 9.535], [5.98, 1.523, 8.41], [9.686, 7.351, 10.711], [2.783, 9.286, 10.113], [8.953, 4.449, 10.29], [7.787, 8.283, 12.667], [1.67, 0.915, 8.634], [10.326, 1.927, 6.147], [8.086, 10.448, 8.263], [2.195, 4.407, 10.346], [2.405, 10.091, 11.566], [1.643, 3.126, 15.722], [3.296, 5.9, 17.098], [1.499, 4.49, 22.692], [1.406, 9.976, 17.213], [8.504, 5.934, 21.162], [8.511, 1.069, 18.967], [6.804, 0.813, 17.058], [10.209, 7.537, 18.555], [7.111, 6.062, 17.187], [1.529, 0.887, 18.958], [6.747, 2.099, 20.686], [10.279, 2.224, 18.528], [1.492, 2.046, 22.629], [3.197, 8.984, 17.047], [3.248, 3.342, 22.268], [9.897, 6.048, 17.183], [6.749, 3.349, 22.272], [1.479, 5.81, 15.293], [5.002, 9.74, 22.688], [3.246, 2.264, 18.655], [10.246, 7.342, 20.671], [3.239, 7.465, 18.484], [5.07, 8.626, 18.647], [1.425, 6.154, 18.895], [8.59, 10.074, 16.925], [5.094, 10.056, 17.185], [6.752, 10.069, 20.875], [8.505, 9.746, 22.686], [6.742, 2.205, 18.521], [3.252, 4.813, 20.876], [3.685, 7.575, 13.965], [6.836, 7.56, 18.527], [10.249, 10.068, 20.865], [4.876, 3.393, 18.352], [3.247, 2.092, 20.681], [8.502, 6.182, 19.12], [5.002, 0.683, 21.166], [10.252, 8.595, 22.254], [1.5, 0.68, 21.154], [10.241, 2.096, 20.675], [3.32, 1.198, 16.871], [10.261, 0.858, 17.073], [7.088, 3.707, 17.094], [8.5, 2.054, 22.638], [5.002, 5.931, 21.165], [1.617, 3.412, 18.426], [3.253, 8.594, 22.259], [6.762, 7.347, 20.68], [3.256, 7.34, 20.676], [3.254, 10.065, 20.868], [4.996, 4.492, 22.696], [9.104, 10.037, 14.907], [1.477, 8.653, 18.787], [1.502, 7.298, 22.624], [4.996, 0.918, 18.989], [3.294, 5.751, 14.589], [1.159, 4.984, 17.037], [8.512, 7.303, 22.637], [6.751, 4.819, 20.883], [4.924, 9.797, 15.238], [8.5, 0.687, 21.16], [1.501, 5.926, 21.158], [5.284, 5.035, 17.097], [4.995, 2.049, 22.642], [8.484, 8.772, 18.635], [5.007, 7.299, 22.635], [8.501, 4.497, 22.693], [10.251, 4.813, 20.872], [5.096, 6.139, 18.934], [6.757, 8.596, 22.264], [10.247, 3.343, 22.264], [1.503, 9.74, 22.679], [5.925, 7.975, 14.606], [3.129, 2.416, 15.483], [7.41, 0.6, 12.707], [1.311, 9.83, 14.892], [9.859, 3.703, 17.107], [6.795, 8.738, 16.684], [8.484, 4.74, 17.765], [10.301, 8.8, 16.939], [5.284, 6.034, 15.301], [3.354, 9.726, 13.773], [3.294, 1.481, 14.133], [4.203, 3.777, 15.612]]}, "structure_after_r2SCAN": {"cell_angstrom": [10.5, 10.5, 28.0], "elements": "Si O Si O O O O O O Si O O O O Si Si O Si O Si O O O O Si O Si Si O O Si O O Si Si Si O O O Si O Si O O O Si Si Si Si O O O O O O O O O O O Si Si O O Si O O Si O O O O O O O Hf Hf O O Hf O O O Hf O O Hf O Hf O O Hf O Hf O O Hf Hf O O Hf O O Hf O O O O Hf Hf Hf O O O O O Hf O Hf O O O O O O O O Hf Hf O O O Hf Hf Hf O O O O O O Hf Hf O Y V O O O O V O O Y O O", "tags": "000101000011010100011110011110011111011001010010000110010001110111100011112121111121212121212111112212112121222211122122222112111221221212221222111111111111", "positions_angstrom": [[9.522, 5.212, 6.526], [1.116, 10.161, 7.736], [8.882, 2.516, 6.519], [0.27, 0.219, 12.633], [2.77, 6.05, 5.693], [8.36, 3.1, 12.468], [8.828, 3.955, 5.742], [6.67, 3.954, 9.092], [2.35, 8.626, 5.811], [1.227, 9.735, 6.147], [10.518, 8.083, 12.959], [8.905, 5.786, 12.565], [7.623, 1.512, 6.252], [4.145, 8.354, 10.099], [9.323, 7.994, 6.466], [3.413, 4.444, 9.276], [2.025, 3.406, 5.431], [4.542, 7.228, 8.976], [2.175, 1.933, 7.482], [1.349, 0.794, 11.57], [8.617, 1.337, 10.525], [2.017, 2.185, 11.982], [2.986, 4.487, 12.737], [5.944, 7.46, 8.158], [6.15, 8.318, 6.778], [3.029, 0.09, 9.141], [9.333, 7.32, 12.168], [10.419, 8.182, 9.482], [0.884, 1.2, 10.006], [8.635, 5.38, 7.893], [1.447, 2.0, 6.024], [7.264, 9.567, 10.473], [6.245, 2.216, 11.035], [7.006, 9.486, 12.064], [9.276, 4.335, 11.876], [1.894, 3.8, 11.802], [1.71, 0.561, 5.304], [4.262, 3.104, 9.566], [5.583, 8.956, 12.457], [3.375, 7.465, 6.262], [9.518, 6.581, 5.683], [7.654, 1.813, 11.758], [7.717, 8.217, 6.358], [4.354, 5.749, 9.589], [3.365, 7.484, 7.887], [2.111, 4.739, 6.407], [10.638, 9.512, 13.816], [8.258, 4.146, 8.869], [6.875, 0.624, 7.418], [3.033, 4.495, 7.703], [9.944, 7.774, 7.972], [8.865, 2.936, 18.645], [0.341, 4.132, 12.148], [5.924, 9.937, 6.87], [8.842, 2.826, 8.117], [9.854, 9.624, 9.923], [4.935, 7.755, 5.806], [0.576, 4.932, 6.906], [10.242, 9.147, 5.777], [1.526, 8.287, 9.718], [8.473, 10.403, 9.802], [5.797, 2.664, 9.542], [5.98, 1.523, 8.41], [9.74, 7.198, 10.591], [2.802, 9.263, 10.041], [8.972, 4.369, 10.288], [7.964, 8.187, 12.562], [1.67, 0.915, 8.634], [10.326, 1.927, 6.147], [8.086, 10.448, 8.263], [2.13, 4.313, 10.25], [2.447, 10.001, 11.501], [2.298, 2.96, 15.248], [3.672, 5.18, 16.673], [1.862, 3.785, 22.262], [1.753, 9.393, 16.866], [8.868, 5.23, 20.732], [8.872, 0.36, 18.531], [7.121, 0.233, 16.696], [10.556, 6.92, 18.142], [7.508, 5.448, 16.711], [1.931, 0.232, 18.563], [7.11, 1.395, 20.256], [10.65, 1.664, 18.128], [1.856, 1.342, 22.199], [3.548, 8.367, 16.654], [3.611, 2.638, 21.838], [10.179, 5.452, 16.763], [7.112, 2.645, 21.843], [1.737, 5.716, 15.162], [5.365, 9.036, 22.259], [3.604, 1.653, 18.243], [10.609, 6.637, 20.241], [3.584, 6.815, 18.064], [5.384, 7.954, 18.299], [1.773, 5.49, 18.465], [8.911, 9.545, 16.73], [5.448, 9.438, 16.873], [7.115, 9.364, 20.445], [8.868, 9.042, 22.256], [7.095, 1.624, 18.117], [3.615, 4.109, 20.447], [3.975, 7.204, 13.684], [7.155, 6.895, 18.119], [10.612, 9.364, 20.435], [5.259, 2.761, 17.982], [3.61, 1.388, 20.251], [8.83, 5.471, 18.696], [5.366, -0.021, 20.736], [10.615, 7.891, 21.825], [1.863, -0.024, 20.724], [10.604, 1.391, 20.245], [3.593, 0.67, 16.417], [10.651, 0.306, 16.715], [7.467, 3.091, 16.686], [8.864, 1.349, 22.208], [5.366, 5.227, 20.735], [1.969, 2.777, 18.013], [3.617, 7.89, 21.829], [7.126, 6.643, 20.25], [3.619, 6.636, 20.246], [3.617, 9.36, 20.438], [5.359, 3.788, 22.267], [9.317, 9.666, 14.713], [1.842, 7.978, 18.389], [1.865, 6.594, 22.194], [5.313, 0.267, 18.578], [3.507, 5.474, 14.387], [1.5, 4.42, 16.627], [8.875, 6.599, 22.207], [7.114, 4.115, 20.453], [5.261, 9.332, 14.932], [8.863, -0.017, 20.73], [1.864, 5.222, 20.728], [5.706, 4.385, 16.646], [5.358, 1.345, 22.212], [8.81, 8.082, 18.311], [5.37, 6.595, 22.205], [8.864, 3.793, 22.263], [10.614, 4.109, 20.442], [5.484, 5.465, 18.489], [7.12, 7.892, 21.835], [10.611, 2.639, 21.834], [1.866, 9.036, 22.249], [6.207, 7.507, 14.255], [3.635, 1.922, 15.058], [7.408, 0.473, 12.656], [1.572, 9.491, 14.624], [10.255, 3.114, 16.675], [7.097, 8.152, 16.369], [8.86, 4.153, 17.334], [10.612, 8.262, 16.613], [5.546, 5.537, 14.941], [3.62, 9.33, 13.537], [3.705, 1.07, 13.653], [4.973, 2.926, 15.256]]}, "run_times": ["melt and quench of 2 cells with the learned potential PET-MAD, 64 runs (156 atoms): 1,928 to 7,287 s each on 4 vCPUs (AMD EPYC, Intel Xeon).", "r²SCAN relaxation, 128 runs (156 atoms): 80 to 894 s each on 16 vCPUs (AMD EPYC, Intel Xeon).", "HSE06 single point, 4 runs (156 atoms): 507 to 569 s each on 16 vCPUs (AMD EPYC)."]}